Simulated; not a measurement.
{"formula": "NpO2(IO3)", "space_group": "Pna2_1", "property": "electronic permittivity and Born charges", "method": {"name": "HSE06 perturbation theory, with the ions held, on the structure from r²SCAN, in its magnetic order", "program": "dft", "known_error": "In our tests of HSE06 on 15 magnetic insulators, beside four in which it gave no value or didn't finish, the electronic permittivity was typically 6% from the measured one, and no crystal's mean error was much over 10%, except in two compounds of Eu, whose values were 20 and 51% too high."}, "notes": ["The indices and the reflectance, at normal incidence, hold well below the gap and above the vibrations, and the polarisability is by Clausius and Mossotti's relation. A single permittivity is a mean over directions, and the single index and the reflectance follow from the mean electronic permittivity. The principal indices are listed lowest first, and the birefringence is their spread.", "Tensors have x along a and y in the plane of a and b, and a Born tensor is that of the atom at its site's listed position, with a row for each direction of the field. An element's sites are numbered in the structure's order.", "The structure's stability wasn't tested in HSE06.", "The values leave out spin–orbit coupling.", "The remaining notes are on the crystal's structure and ground state.", "A partly filled 5f shell has several states in r²SCAN, and a calculation can end in one that is up to 0.1 eV per atom above the lowest, with another gap and another ranking of the magnetic orders.", "The ground state's moments on neptunium are the spins alone, without the orbital moments that spin–orbit coupling brings. The real moments on neptunium, and their order, may be quite different, or they may vanish.", "r²SCAN puts the filled 5f levels of neptunium too high and the empty ones too low, so the real gap may be much wider than r²SCAN's, as it was by 1.5 to 2 eV in our tests of three dioxides.", "With spin–orbit coupling a gap in r²SCAN is usually too narrow, so it needn't be nearer the real one than the gap without.", "r²SCAN can choose the wrong magnetic order, or give one to a crystal that really has none."], "caution": "The crystal's structure or ground state is in some doubt; see the notes after the results.", "structure": {"cell": {"a": 13.911, "b": 6.029, "c": 5.582}, "sites": [["Np", "4a", 0.0296, 0.249, 0], ["I", "4a", 0.2184, 0.509, 0.491], ["O", "4a", 0.0126, 1.0062, 0.1931], ["O", "4a", 0.0459, 0.49, 0.7896], ["O", "4a", 0.141, 0.7395, 0.4189], ["O", "4a", 0.1739, 0.3133, 0.2701], ["O", "4a", 0.176, 0.1012, 0.83]], "relaxed_in": "r²SCAN", "starting_structure": "a measured one from the Crystallography Open Database"}, "values": {"electronic_permittivity": 3.53, "refractive_index": 1.88, "principal_refractive_indices": [1.837, 1.863, 1.938], "birefringence": 0.101, "reflectance_below_the_gap": 0.093, "electronic_polarisability_Å3_per_formula_unit": 12.8, "electronic_permittivity_tensor": [[3.47, 0, 0], [0, 3.75, 0], [0, 0, 3.37]], "born_charges_e": [{"site": "Np", "mean": 5.61, "tensor": [[4.87, 0.19, -0.25], [0.08, 6.42, -0.83], [-0.05, -1.31, 5.53]]}, {"site": "I", "mean": 3.38, "tensor": [[3.67, 0.15, -0.22], [0.95, 3.56, 0.38], [-0.02, 0.74, 2.89]]}, {"site": "O1", "mean": -2.05, "tensor": [[-0.88, -0.55, 0.39], [-0.51, -3.03, 1.9], [0.46, 1.9, -2.23]]}, {"site": "O2", "mean": -2.06, "tensor": [[-1.18, 0, 0.25], [-0.01, -2.57, 1.78], [0.23, 1.85, -2.44]]}, {"site": "O3", "mean": -1.55, "tensor": [[-2.38, 0.64, 0.02], [0.6, -1.38, 0.31], [0.3, -0.16, -0.88]]}, {"site": "O4", "mean": -1.68, "tensor": [[-1.46, -0.15, -0.56], [-0.47, -1.77, -1.34], [-0.47, -0.75, -1.81]]}, {"site": "O5", "mean": -1.65, "tensor": [[-2.64, 0.91, -0.34], [0.6, -1.23, 0.12], [0.12, -0.02, -1.06]]}]}, "ground_state": {"method": "r²SCAN", "program": "dft", "energy_above_hull_meV_per_atom": 2, "magnetic_order": "ferromagnetic", "kind_of_order_is_decided_in_this_method": false}, "notes_on_the_results": {"notes": ["The remaining notes are on the crystal's structure and ground state.", "The magnetic order is undecided, since the lowest states are too close to rank with confidence."]}, "run_times": {"this_property": ["HSE06 single point (28 atoms, 12 k-points, spin-polarised): 26 min on 16 vCPUs (Intel Xeon).", "HSE06 DFPT permittivity and Born charges with their ground state (28 atoms, 12 k-points, spin-polarised): 95 min on 32 vCPUs (Intel Xeon).", "Together these used 58 vCPU-hours."]}}